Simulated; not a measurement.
{"formula": "Cs3NaTe2", "space_group": "Ibam", "property": "refractive index and optical absorption", "method": {"name": "r²SCAN+rVV10 by independent particles, moved to HSE06's gap, without excitons, local fields, phonons or spin–orbit coupling", "program": "dft", "known_error": "In our tests on 54 crystals with direct gaps over 1.2 eV, it missed the refractive index measured below the gap by 3% on average, while Abbe numbers were about a quarter too high, and absorption near the edge was often only half the measured."}, "notes": ["If p, d or f levels of Te form a band edge, spin–orbit coupling mixes them, which can brighten a weak or forbidden transition, though not one that parity forbids.", "The onsets share the error of HSE06's gap. In our tests on 150 semiconductors to which it gave 1 to 4 eV, HSE06 missed the measured gap by 0.3 eV on average, and was up to about 1 eV too narrow in ionic ones.", "The remaining notes are on the crystal's structure and ground state.", "The gap in r²SCAN+rVV10 is typically 20 to 30% too narrow, by our tests.", "With spin–orbit coupling a gap in r²SCAN+rVV10 is usually too narrow, so it needn't be nearer the real one than the gap without."], "caution": "Some of these results are doubtful; see the notes after them.", "values": {"refractive_index_at_long_wavelengths": 2.02, "electronic_permittivity": 4.06, "refractive_index_at_589_nm": 2.16, "refractive_index_at_589_nm_by_polarisation": {"along a": 2.2, "along b": 2.15, "along c": 2.13}, "birefringence_at_long_wavelengths": 0.04, "birefringence_at_589_nm": 0.066, "abbe_number": null, "onset_of_direct_absorption_at_1_per_μm_eV": 2.88, "onset_above_band_gap_eV": 0.24, "onset_of_direct_absorption_at_10_per_μm_eV": 3.54, "direct_absorption_at_589_nm_per_μm": 0, "efficiency_of_an_ideal_solar_cell_0.5_μm_thick_by_direct_absorption_percent": 5.6}, "structure": {"cell": {"a": 8.661, "b": 16.948, "c": 7.715}, "sites": [["Cs", "4a", 0, 0, 0.25], ["Cs", "8j", 0.216, 0.3271, 0], ["Na", "4b", 0.5, 0, 0.25], ["Te", "8j", 0.2038, 0.6081, 0]], "relaxed_in": "r²SCAN+rVV10", "starting_structure": "a calculated one from the Alexandria database"}, "ground_state": {"method": "r²SCAN+rVV10", "program": "dft", "energy_above_hull_meV_per_atom": 47, "magnetic_order": "none"}, "notes_on_the_results": {"notes": ["Every transition is moved up by 0.39 eV, which makes the least direct gap 2.71 eV, as in HSE06. The band gap in HSE06 is 2.64 eV, and without phonons nothing is absorbed between the two.", "The transition across r²SCAN+rVV10's least direct gap, at Γ, is forbidden or nearly so: its Kane energy 2|p|²/m is under 0.01 eV. The first transition at that point whose mean Kane energy is 1 eV or more lies 0.16 eV higher.", "The polarisations' onsets lie close together: their spread, from where one reaches 1 per μm to where all do, is 0.07 eV.", "Up to 10 eV, the mean ε₂, smoothed by 0.1 eV, has peaks of 5.5 at 4.1 eV, 7.4 at 5.0 eV and 2.0 at 8.3 eV.", "The mean index rises by 0.1365 from 656 to 486 nm, for an Abbe number of 8.5, which doesn't count, since the crystal absorbs at or near those wavelengths.", "Sunlight (AM1.5G) offers 4.6 mA/cm² above the band gap of 2.64 eV, of which a film 500 nm thick on a mirror, with no reflection at its front, absorbs 2.6 by direct transitions. With only the radiative loss of a perfect absorber with that gap, a film's efficiency would be 5.6%.", "Spin–orbit coupling, which is left out, narrows the least direct gap by 0.17 eV, and may move the onsets by as much."]}, "run_times": {"this_property": ["HSE06 single point with band energies (12 atoms, 16 k-points, bands at 3 k-points): 37 s on 16 vCPUs (Intel Xeon).", "r²SCAN+rVV10 single point with independent-particle optics (12 atoms, 32 k-points, 161 bands, k·p interpolation between the k-points): 2.5 min on 4 vCPUs (Intel Xeon).", "r²SCAN+rVV10 single point with independent-particle optics (12 atoms, 32 k-points, 1 k-point for the optics, 29 empty bands): 82 s on 4 vCPUs (Intel Xeon).", "Together these used 25 vCPU-minutes."]}}